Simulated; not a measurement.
{"pair": "Be–W", "atomic_numbers": [4, 74], "series": ["Short-range repulsion between Be and another atom", "Short-range repulsion between W and another atom"], "about": "The energy of two neutral atoms as they're pushed together, over that of the separate atoms in the same method. It sets how an ion scatters and slows in plasma etching, sputtering and implantation. Each value is that of the lowest electronic state found with the nuclei at rest. A real collision can be too fast to stay in that state, and can eject electrons, and in a solid the neighbours change the last few eV.", "method": "All-electron calculations in PySCF, spin-unrestricted, with scalar relativity (spin-free X2C), Gaussian nuclei, density fitting and no spin–orbit coupling. The basis is Dyall's uncontracted all-electron triple-zeta one, to which we added even-tempered diffuse functions, and d and f functions in its gaps. It has no counterpoise correction. Of the functionals, r²SCAN is the main one, and only ωB97M-V has a term for dispersion.", "search": "At each distance r²SCAN searched the spins and the numbers of filled σ, π, δ and φ orbitals, in the like double-zeta basis, with real orbitals and the symmetry C2v. It moved one electron at a time, tried the neighbouring distances' configurations and orbitals, and tried opposite spins on the two atoms. The other methods ranked up to twelve of its configurations within 2 eV of its lowest, in that basis. Its own lowest few and each of theirs were then run in the triple-zeta basis, where each method gives its lowest. They all start from r²SCAN's orbitals, so they can miss a state that it puts higher or lacks, as where Hartree–Fock would part the two spins further, or slide into another of the same symmetry. No solution's stability was tested, so one may be a saddle point, and too high. For each free atom, up to eight within 2 eV were run in every method. A d-block atom was also run from every high-spin filling of its s and d orbitals, and of their hybrids. Under about 100 eV, Hartree–Fock then made a like search of its own for the pair, and gives the lower of its two results. MP2 and CCSD(T) weren't run on that search's states.", "correlated_methods": "CCSD(T) is unrestricted MP2 in the triple-zeta basis, plus the difference between CCSD(T) and MP2 in the double-zeta one, without its highest empty orbitals. For the pair it's the lowest over the configurations that are lowest in r²SCAN, ωB97M-V or MP2. A run with an amplitude over 0.6 has broken down, and isn't counted, for the pair or for an atom. CCSD(T) also needs the same Hartree–Fock determinant in both bases. So under 100 eV it isn't given where a jump in the difference between their MP2 correlation energies suggests otherwise, as at about 0.2% of points. MP2 and CCSD(T) correlate the outer 32 of the 78 electrons, and are given only at distances where a gap still lies between those and the rest. In MP2 tests of four heavy pairs that freeze shallow shells, that raised the repulsion by up to 4% at 20 to 110 eV, and by up to 16% at a few eV.", "formulas": "ZBL, Kr–C and Molière aren't calculations of this pair. They're the general screened Coulomb formulas that simulators of sputtering and implantation use, with the last two on Firsov's screening length, as in SDTrimSP's manual (Mutzke et al., report IPP 2019-02).", "numerical_checks": "A sample of 89 pairs was searched again, about twice as widely. Atoms with open d shells are the hardest to search, and there is one such atom in 39 of those pairs, and two in 14. Of the sample's 1845 distances, the second search was over 0.05 eV lower at 5 (at worst by 0.08 eV, for Mg–La at 2.2 Å, or 4% of its energy of 2.11 eV), and the first at 4 (at worst by 0.12 eV, for Br–Zr at 2 Å, or 7.1% of its energy of -1.67 eV). At 24 test geometries of 12 pairs, a much finer grid, exact integrals on the same density, and dropping fewer nearly dependent functions each moved r²SCAN's repulsion by at most 0.004 eV, and at most 0.7%.", "lab_check": "This sort of pair hasn't been checked against measurements, which we have only for pairs of noble gases. Pairs of noble gases missed our check against 26 curves of 14 pairs, which were fitted to the scattering of fast beams between 1954 and 1974, and mostly come from one review (Leonas, Sov. Phys. Usp. 15, 266 (1973)). At the middles of those curves, from 0.4 to 78 eV, r²SCAN's closest approach is off by a mean 5.4% (the mark was 5%, the signed mean is +3.7% and the worst 13%), CCSD(T)'s by 5.4% and the ZBL formula's by 9.7%. In its changes between pairs, of a mean 0.61 Å, r²SCAN is off by 21% (the mark was a third), with the right sign in 219 of the 222 over 0.1 Å.", "doubts": ["All the methods lack spin–orbit coupling, which is strong in W. In rough tests of six pairs with W, Pt, Pb or Bi (smeared r²SCAN without spin, in the double-zeta basis), it raised the repulsion by 8 to 48% at 2 to 5 eV, and moved it by up to 5% near 35 eV, and by at most 0.6% over 200 eV. So the last few eV are probably too low, and the free atom's spin needn't be the real one's."], "free_atoms_in_r²SCAN": {"Be": {"spin": 0, "highest_filled_level_eV": -5.75}, "W": {"spin": 6, "highest_filled_level_eV": -4.3}}, "energies_eV": [{"distance_Å": 0.15, "r²SCAN": 8738.7, "LDA": 8733.9, "PBE0": 8736.9, "ωB97M-V": 8737.7, "Hartree–Fock": 8737.4, "MP2": 8734.5, "CCSD(T)": 8735.0, "ZBL": 9656.0, "Kr–C": 9056.2, "Molière": 8703.3}, {"distance_Å": 0.2, "r²SCAN": 4815.7, "LDA": 4812.6, "PBE0": 4814.7, "ωB97M-V": 4815.1, "Hartree–Fock": 4814.1, "MP2": 4810.8, "CCSD(T)": 4811.3, "ZBL": 5521.9, "Kr–C": 5151.8, "Molière": 5009.5}, {"distance_Å": 0.25, "r²SCAN": 2922.5, "LDA": 2919.3, "PBE0": 2922.0, "ωB97M-V": 2922.4, "Hartree–Fock": 2922.0, "MP2": 2917.9, "CCSD(T)": 2918.5, "ZBL": 3431.0, "Kr–C": 3199.2, "Molière": 3182.3}, {"distance_Å": 0.3, "r²SCAN": 1906.6, "LDA": 1903.1, "PBE0": 1906.4, "ωB97M-V": 1907.1, "Hartree–Fock": 1908.1, "MP2": 1903.0, "CCSD(T)": 1903.9, "ZBL": 2254.5, "Kr–C": 2102.5, "Molière": 2159.2}, {"distance_Å": 0.35, "r²SCAN": 1299.5, "LDA": 1295.8, "PBE0": 1299.6, "ωB97M-V": 1300.2, "Hartree–Fock": 1302.8, "MP2": 1296.6, "CCSD(T)": 1297.9, "ZBL": 1544.1, "Kr–C": 1438.4, "Molière": 1533.6}, {"distance_Å": 0.4, "r²SCAN": 908.8, "LDA": 905.0, "PBE0": 909.0, "ωB97M-V": 909.4, "Hartree–Fock": 912.8, "MP2": 905.8, "CCSD(T)": 907.5, "ZBL": 1092.4, "Kr–C": 1014.6, "Molière": 1125.2}, {"distance_Å": 0.45, "r²SCAN": 649.0, "LDA": 645.6, "PBE0": 649.3, "ωB97M-V": 649.6, "Hartree–Fock": 653.3, "MP2": 646.2, "CCSD(T)": 648.0, "ZBL": 793.3, "Kr–C": 733.4, "Molière": 845.2}, {"distance_Å": 0.5, "r²SCAN": 473.5, "LDA": 470.2, "PBE0": 473.8, "ωB97M-V": 474.0, "Hartree–Fock": 477.9, "MP2": 470.8, "CCSD(T)": 472.7, "ZBL": 588.6, "Kr–C": 541.0, "Molière": 646.0}, {"distance_Å": 0.6, "r²SCAN": 267.0, "LDA": 263.8, "PBE0": 267.3, "ωB97M-V": 267.4, "Hartree–Fock": 271.4, "MP2": 265.1, "CCSD(T)": 266.7, "ZBL": 341.0, "Kr–C": 309.1, "Molière": 391.6}, {"distance_Å": 0.7, "r²SCAN": 158.4, "LDA": 155.3, "PBE0": 158.6, "ωB97M-V": 158.6, "Hartree–Fock": 162.7, "MP2": 157.2, "CCSD(T)": 158.4, "ZBL": 208.0, "Kr–C": 185.9, "Molière": 245.6}, {"distance_Å": 0.8, "r²SCAN": 95.81, "LDA": 92.97, "PBE0": 95.88, "ωB97M-V": 95.87, "Hartree–Fock": 99.83, "MP2": 94.97, "CCSD(T)": 96.02, "ZBL": 131.9, "Kr–C": 116.2, "Molière": 157.5}, {"distance_Å": 0.9, "r²SCAN": 58.49, "LDA": 55.88, "PBE0": 58.48, "ωB97M-V": 58.42, "Hartree–Fock": 62.17, "MP2": 57.86, "CCSD(T)": 58.69, "ZBL": 86.16, "Kr–C": 74.84, "Molière": 102.7}, {"distance_Å": 1.0, "r²SCAN": 36.22, "LDA": 33.84, "PBE0": 36.18, "ωB97M-V": 36.09, "Hartree–Fock": 39.64, "MP2": 35.76, "CCSD(T)": 36.43, "ZBL": 57.64, "Kr–C": 49.3, "Molière": 67.87}, {"distance_Å": 1.1, "r²SCAN": 23.03, "LDA": 20.87, "PBE0": 23.0, "ωB97M-V": 22.88, "Hartree–Fock": 26.25, "MP2": 22.74, "CCSD(T)": 23.1, "ZBL": 39.34, "Kr–C": 33.06, "Molière": 45.29}, {"distance_Å": 1.2, "r²SCAN": 15.23, "LDA": 13.29, "PBE0": 15.23, "ωB97M-V": 15.11, "Hartree–Fock": 18.29, "MP2": 15.1, "CCSD(T)": 15.31, "ZBL": 27.33, "Kr–C": 22.47, "Molière": 30.48}, {"distance_Å": 1.3, "r²SCAN": 9.891, "LDA": 8.32, "PBE0": 10.04, "ωB97M-V": 9.915, "Hartree–Fock": 12.91, "MP2": 10.09, "CCSD(T)": 10.14, "ZBL": 19.28, "Kr–C": 15.44, "Molière": 20.65}, {"distance_Å": 1.4, "r²SCAN": 6.394, "LDA": 4.997, "PBE0": 6.573, "ωB97M-V": 6.501, "Hartree–Fock": 9.395, "MP2": 6.738, "CCSD(T)": 6.669, "ZBL": 13.79, "Kr–C": 10.7, "Molière": 14.08}, {"distance_Å": 1.5, "r²SCAN": 4.045, "LDA": 2.765, "PBE0": 4.244, "ωB97M-V": 4.231, "Hartree–Fock": 6.983, "MP2": 4.569, "CCSD(T)": 4.345, "ZBL": 10.0, "Kr–C": 7.468, "Molière": 9.648}, {"distance_Å": 1.6, "r²SCAN": 2.464, "LDA": 1.255, "PBE0": 2.672, "ωB97M-V": 2.718, "Hartree–Fock": 5.053, "MP2": 2.809, "CCSD(T)": 2.786, "ZBL": 7.339, "Kr–C": 5.242, "Molière": 6.64}, {"distance_Å": 1.8, "r²SCAN": 0.483, "LDA": -0.334, "PBE0": 0.574, "ωB97M-V": 0.729, "Hartree–Fock": 2.173, "MP2": 0.4, "CCSD(T)": 0.673, "ZBL": 4.083, "Kr–C": 2.619, "Molière": 3.181}, {"distance_Å": 2.0, "r²SCAN": -0.928, "LDA": -1.608, "PBE0": -0.818, "ωB97M-V": -0.59, "Hartree–Fock": 0.64, "MP2": -0.822, "CCSD(T)": -0.662, "ZBL": 2.36, "Kr–C": 1.327, "Molière": 1.543}, {"distance_Å": 2.2, "r²SCAN": -1.442, "LDA": -2.012, "PBE0": -1.321, "ωB97M-V": -1.044, "Hartree–Fock": -0.074, "MP2": -1.17, "CCSD(T)": -1.119, "ZBL": 1.409, "Kr–C": 0.68, "Molière": 0.756}], "closest_approach": {"about": "The turning point of a head-on collision with that energy in the centre-of-mass frame, by interpolating each method's energies.", "values": [{"energy_eV": 1, "distance_Å": {"r²SCAN": 1.74, "LDA": 1.624, "PBE0": 1.752, "ωB97M-V": 1.767, "Hartree–Fock": 1.941, "MP2": 1.736, "CCSD(T)": 1.762, "ZBL": 2.339, "Kr–C": 2.084, "Molière": 2.121}, "formulas'_errors_in_%_of_r²SCAN's_distance": {"ZBL": 34.4, "Kr–C": 19.8, "Molière": 21.9}, "of_the_methods_but_Hartree–Fock": {"spread_in_%_of_r²SCAN's_distance": 8.2, "against_ZBL": "all stop the atoms closer together"}}, {"energy_eV": 3, "distance_Å": {"r²SCAN": 1.562, "LDA": 1.487, "PBE0": 1.577, "ωB97M-V": 1.579, "Hartree–Fock": 1.73, "MP2": 1.588, "CCSD(T)": 1.585, "ZBL": 1.911, "Kr–C": 1.76, "Molière": 1.816}, "formulas'_errors_in_%_of_r²SCAN's_distance": {"ZBL": 22.3, "Kr–C": 12.7, "Molière": 16.3}, "of_the_methods_but_Hartree–Fock": {"spread_in_%_of_r²SCAN's_distance": 6.4, "against_ZBL": "all stop the atoms closer together"}}, {"energy_eV": 10, "distance_Å": {"r²SCAN": 1.297, "LDA": 1.261, "PBE0": 1.301, "ωB97M-V": 1.298, "Hartree–Fock": 1.38, "MP2": 1.302, "CCSD(T)": 1.303, "ZBL": 1.5, "Kr–C": 1.419, "Molière": 1.49}, "formulas'_errors_in_%_of_r²SCAN's_distance": {"ZBL": 15.6, "Kr–C": 9.3, "Molière": 14.9}, "of_the_methods_but_Hartree–Fock": {"spread_in_%_of_r²SCAN's_distance": 3.2, "against_ZBL": "all stop the atoms closer together"}}, {"energy_eV": 30, "distance_Å": {"r²SCAN": 1.041, "LDA": 1.025, "PBE0": 1.04, "ωB97M-V": 1.04, "Hartree–Fock": 1.066, "MP2": 1.038, "CCSD(T)": 1.042, "ZBL": 1.174, "Kr–C": 1.125, "Molière": 1.204}, "formulas'_errors_in_%_of_r²SCAN's_distance": {"ZBL": 12.8, "Kr–C": 8.1, "Molière": 15.7}, "of_the_methods_but_Hartree–Fock": {"spread_in_%_of_r²SCAN's_distance": 1.7, "against_ZBL": "all stop the atoms closer together"}}, {"energy_eV": 100, "distance_Å": {"r²SCAN": 0.791, "LDA": 0.786, "PBE0": 0.792, "ωB97M-V": 0.792, "Hartree–Fock": 0.8, "MP2": 0.79, "CCSD(T)": 0.792, "ZBL": 0.864, "Kr–C": 0.833, "Molière": 0.906}, "formulas'_errors_in_%_of_r²SCAN's_distance": {"ZBL": 9.2, "Kr–C": 5.3, "Molière": 14.5}, "of_the_methods_but_Hartree–Fock": {"spread_in_%_of_r²SCAN's_distance": 0.8, "against_ZBL": "all stop the atoms closer together"}}, {"energy_eV": 300, "distance_Å": {"r²SCAN": 0.579, "LDA": 0.577, "PBE0": 0.579, "ωB97M-V": 0.579, "Hartree–Fock": 0.581, "MP2": 0.578, "CCSD(T)": 0.578, "ZBL": 0.625, "Kr–C": 0.606, "Molière": 0.656}, "formulas'_errors_in_%_of_r²SCAN's_distance": {"ZBL": 8.0, "Kr–C": 4.6, "Molière": 13.4}, "of_the_methods_but_Hartree–Fock": {"spread_in_%_of_r²SCAN's_distance": 0.4, "against_ZBL": "all stop the atoms closer together"}}, {"energy_eV": 1000, "distance_Å": {"r²SCAN": 0.3863, "LDA": 0.3858, "PBE0": 0.3863, "ωB97M-V": 0.3864, "Hartree–Fock": 0.3869, "MP2": 0.3859, "CCSD(T)": 0.3861, "ZBL": 0.4134, "Kr–C": 0.4022, "Molière": 0.4202}, "formulas'_errors_in_%_of_r²SCAN's_distance": {"ZBL": 7.0, "Kr–C": 4.1, "Molière": 8.8}, "of_the_methods_but_Hartree–Fock": {"spread_in_%_of_r²SCAN's_distance": 0.2, "against_ZBL": "all stop the atoms closer together"}}, {"energy_eV": 3000, "distance_Å": {"r²SCAN": 0.2472, "LDA": 0.247, "PBE0": 0.2471, "ωB97M-V": 0.2472, "Hartree–Fock": 0.2471, "MP2": 0.247, "CCSD(T)": 0.247, "ZBL": 0.2654, "Kr–C": 0.2573, "Molière": 0.2572}, "formulas'_errors_in_%_of_r²SCAN's_distance": {"ZBL": 7.4, "Kr–C": 4.1, "Molière": 4.0}, "of_the_methods_but_Hartree–Fock": {"spread_in_%_of_r²SCAN's_distance": 0.1, "against_ZBL": "all stop the atoms closer together"}}]}, "momentum_transfer_cross_section": {"about": "The classical scattering integral of 1 − cos θ over the impact area, at that energy in the centre-of-mass frame, by our own quadrature. A calculated curve counts only where it's positive, so the pair's attraction is left out. The nuclear stopping is the energy that the moving atom loses to one at rest, integrated over the impact area, and so is that area times half its loss in a head-on collision. It's for the elements' mean masses, and leaves out electronic stopping.", "values": [{"energy_eV": 100, "area_Å²": {"r²SCAN": 2.35, "LDA": 2.31, "PBE0": 2.35, "ωB97M-V": 2.35, "Hartree–Fock": 2.41, "MP2": 2.34, "CCSD(T)": 2.35, "ZBL": 2.85, "Kr–C": 2.65, "Molière": 3.11}, "formulas'_errors_in_%_of_r²SCAN's_area": {"ZBL": 21.4, "Kr–C": 12.7, "Molière": 32.1}, "nuclear_stopping": {"Be on W": {"energy_in_the_laboratory_eV": 105, "eV_Å²": {"r²SCAN": 22.0, "ZBL": 26.7}}, "W on Be": {"energy_in_the_laboratory_eV": 2140, "eV_Å²": {"r²SCAN": 448.0, "ZBL": 544.0}}}}, {"energy_eV": 300, "area_Å²": {"r²SCAN": 1.33, "LDA": 1.31, "PBE0": 1.33, "ωB97M-V": 1.33, "Hartree–Fock": 1.34, "MP2": 1.32, "CCSD(T)": 1.33, "ZBL": 1.55, "Kr–C": 1.45, "Molière": 1.72}, "formulas'_errors_in_%_of_r²SCAN's_area": {"ZBL": 17.0, "Kr–C": 9.5, "Molière": 29.9}, "nuclear_stopping": {"Be on W": {"energy_in_the_laboratory_eV": 315, "eV_Å²": {"r²SCAN": 37.2, "ZBL": 43.5}}, "W on Be": {"energy_in_the_laboratory_eV": 6420, "eV_Å²": {"r²SCAN": 758.0, "ZBL": 887.0}}}}, {"energy_eV": 1000, "area_Å²": {"r²SCAN": 0.621, "LDA": 0.619, "PBE0": 0.621, "ωB97M-V": 0.621, "Hartree–Fock": 0.623, "MP2": 0.619, "CCSD(T)": 0.62, "ZBL": 0.715, "Kr–C": 0.675, "Molière": 0.767}, "formulas'_errors_in_%_of_r²SCAN's_area": {"ZBL": 15.2, "Kr–C": 8.8, "Molière": 23.6}, "nuclear_stopping": {"Be on W": {"energy_in_the_laboratory_eV": 1049, "eV_Å²": {"r²SCAN": 58.0, "ZBL": 66.8}}, "W on Be": {"energy_in_the_laboratory_eV": 21399, "eV_Å²": {"r²SCAN": 1180.0, "ZBL": 1360.0}}}}, {"energy_eV": 3000, "area_Å²": {"r²SCAN": 0.274, "LDA": 0.274, "PBE0": 0.274, "ωB97M-V": 0.274, "Hartree–Fock": 0.274, "MP2": 0.273, "CCSD(T)": 0.274, "ZBL": 0.314, "Kr–C": 0.297, "Molière": 0.311}, "formulas'_errors_in_%_of_r²SCAN's_area": {"ZBL": 14.7, "Kr–C": 8.4, "Molière": 13.4}, "nuclear_stopping": {"Be on W": {"energy_in_the_laboratory_eV": 3147, "eV_Å²": {"r²SCAN": 76.8, "ZBL": 88.1}}, "W on Be": {"energy_in_the_laboratory_eV": 64197, "eV_Å²": {"r²SCAN": 1570.0, "ZBL": 1800.0}}}}]}, "electronic_states": {"about": "In r²SCAN. The screening is the energy as a share of the bare nuclei's repulsion. The spin is the excess of electrons with one spin over those with the other, or 2S. Where S² is well over S(S + 1), the determinant mixes several spin states, and its spin needn't be the true ground state's. Other methods' spins are given where their lowest configuration's differs. A dipole is positive if the second atom's end is. The next configuration's energy is over the lowest's, and is given only where one that was run lies within 1 eV. It has to differ in its numbers of σ, π, δ or φ electrons, or of doubly filled orbitals.", "values": [{"distance_Å": 0.15, "screening": 0.308, "electrons": "27 σ, 32 π, 15 δ, 4 φ", "spin": 2, "S²": 2.0, "highest_filled_level_eV": -5.26, "dipole_D": 0.14, "next_configuration_eV": 0.85, "starts_tried": 16}, {"distance_Å": 0.2, "screening": 0.226, "electrons": "27 σ, 32 π, 15 δ, 4 φ", "spin": 2, "S²": 2.0, "highest_filled_level_eV": -4.87, "dipole_D": 0.21, "next_configuration_eV": 0.41, "starts_tried": 17}, {"distance_Å": 0.25, "screening": 0.171, "electrons": "28 σ, 32 π, 14 δ, 4 φ", "spin": 0, "S²": 1.0, "highest_filled_level_eV": -5.95, "dipole_D": 0.64, "spin_in_other_methods": {"LDA": 2, "PBE0": 2, "ωB97M-V": 2, "Hartree–Fock": 2, "MP2": 2, "CCSD(T)": 2}, "next_configuration_eV": 0.04, "starts_tried": 16}, {"distance_Å": 0.3, "screening": 0.134, "electrons": "28 σ, 32 π, 14 δ, 4 φ", "spin": 0, "S²": 1.0, "highest_filled_level_eV": -6.11, "dipole_D": 0.85, "spin_in_other_methods": {"LDA": 2, "PBE0": 2, "ωB97M-V": 2, "Hartree–Fock": 2, "MP2": 2, "CCSD(T)": 2}, "next_configuration_eV": 0.64, "starts_tried": 16}, {"distance_Å": 0.35, "screening": 0.107, "electrons": "28 σ, 32 π, 14 δ, 4 φ", "spin": 0, "S²": 1.0, "highest_filled_level_eV": -6.27, "dipole_D": 1.03, "spin_in_other_methods": {"LDA": 2, "PBE0": 2, "ωB97M-V": 2, "Hartree–Fock": 2, "MP2": 2, "CCSD(T)": 2}, "next_configuration_eV": 0.98, "starts_tried": 12}, {"distance_Å": 0.4, "screening": 0.0853, "electrons": "28 σ, 32 π, 14 δ, 4 φ", "spin": 2, "S²": 2.01, "highest_filled_level_eV": -5.93, "dipole_D": 1.21, "next_configuration_eV": 0.87, "starts_tried": 13}, {"distance_Å": 0.45, "screening": 0.0685, "electrons": "28 σ, 32 π, 14 δ, 4 φ", "spin": 2, "S²": 2.01, "highest_filled_level_eV": -5.31, "dipole_D": 1.36, "next_configuration_eV": 0.84, "starts_tried": 13}, {"distance_Å": 0.5, "screening": 0.0555, "electrons": "28 σ, 32 π, 14 δ, 4 φ", "spin": 2, "S²": 2.01, "highest_filled_level_eV": -4.82, "dipole_D": 1.56, "next_configuration_eV": 0.82, "starts_tried": 13}, {"distance_Å": 0.6, "screening": 0.0376, "electrons": "28 σ, 32 π, 14 δ, 4 φ", "spin": 2, "S²": 2.02, "highest_filled_level_eV": -4.2, "dipole_D": 2.06, "next_configuration_eV": 0.77, "starts_tried": 17}, {"distance_Å": 0.7, "screening": 0.026, "electrons": "28 σ, 32 π, 14 δ, 4 φ", "spin": 2, "S²": 2.03, "highest_filled_level_eV": -3.92, "dipole_D": 2.51, "next_configuration_eV": 0.75, "starts_tried": 17}, {"distance_Å": 0.8, "screening": 0.018, "electrons": "28 σ, 32 π, 14 δ, 4 φ", "spin": 2, "S²": 2.04, "highest_filled_level_eV": -3.84, "dipole_D": 2.8, "next_configuration_eV": 0.75, "starts_tried": 17}, {"distance_Å": 0.9, "screening": 0.0123, "electrons": "28 σ, 32 π, 14 δ, 4 φ", "spin": 2, "S²": 2.06, "highest_filled_level_eV": -3.87, "dipole_D": 2.94, "next_configuration_eV": 0.76, "starts_tried": 17}, {"distance_Å": 1.0, "screening": 0.0085, "electrons": "28 σ, 32 π, 14 δ, 4 φ", "spin": 2, "S²": 2.09, "highest_filled_level_eV": -3.95, "dipole_D": 2.96, "next_configuration_eV": 0.79, "starts_tried": 18}, {"distance_Å": 1.1, "screening": 0.00594, "electrons": "28 σ, 32 π, 14 δ, 4 φ", "spin": 2, "S²": 2.13, "highest_filled_level_eV": -4.08, "dipole_D": 2.9, "next_configuration_eV": 0.66, "starts_tried": 18}, {"distance_Å": 1.2, "screening": 0.00429, "electrons": "28 σ, 32 π, 14 δ, 4 φ", "spin": 2, "S²": 2.2, "highest_filled_level_eV": -4.22, "dipole_D": 2.68, "next_configuration_eV": 0.02, "starts_tried": 16}, {"distance_Å": 1.3, "screening": 0.00302, "electrons": "29 σ, 32 π, 13 δ, 4 φ", "spin": 2, "S²": 2.13, "highest_filled_level_eV": -4.92, "dipole_D": 0.79, "next_configuration_eV": 0.61, "starts_tried": 19}, {"distance_Å": 1.4, "screening": 0.0021, "electrons": "29 σ, 32 π, 13 δ, 4 φ", "spin": 2, "S²": 2.15, "highest_filled_level_eV": -5.18, "dipole_D": 1.11, "starts_tried": 17}, {"distance_Å": 1.5, "screening": 0.00142, "electrons": "29 σ, 32 π, 13 δ, 4 φ", "spin": 2, "S²": 2.14, "highest_filled_level_eV": -5.04, "dipole_D": 1.14, "spin_in_other_methods": {"Hartree–Fock": 4}, "next_configuration_eV": 0.63, "starts_tried": 20}, {"distance_Å": 1.6, "screening": 0.000925, "electrons": "29 σ, 32 π, 13 δ, 4 φ", "spin": 2, "S²": 2.14, "highest_filled_level_eV": -4.77, "dipole_D": 1.07, "spin_in_other_methods": {"Hartree–Fock": 4, "MP2": 0}, "next_configuration_eV": 0.33, "starts_tried": 24}, {"distance_Å": 1.8, "screening": 0.000204, "electrons": "30 σ, 30 π, 14 δ, 4 φ", "spin": 6, "S²": 12.01, "highest_filled_level_eV": -4.29, "dipole_D": 1.55, "spin_in_other_methods": {"LDA": 4}, "next_configuration_eV": 0.15, "starts_tried": 25}, {"distance_Å": 2.0, "screening": -0.000436, "electrons": "30 σ, 30 π, 14 δ, 4 φ", "spin": 6, "S²": 12.01, "highest_filled_level_eV": -4.4, "dipole_D": 1.63, "next_configuration_eV": 0.72, "starts_tried": 23}, {"distance_Å": 2.2, "screening": -0.000744, "electrons": "30 σ, 30 π, 14 δ, 4 φ", "spin": 6, "S²": 12.02, "highest_filled_level_eV": -4.51, "dipole_D": 1.56, "starts_tried": 18}]}, "convergence_with_the_basis": [{"distance_Å": 0.25, "r²SCAN_eV": {"double_zeta": 2936.8, "triple_zeta": 2922.5, "quadruple_zeta": 2920.4}, "triple_over_quadruple_in_%": 0.1}, {"distance_Å": 0.6, "r²SCAN_eV": {"double_zeta": 269.7, "triple_zeta": 267.0, "quadruple_zeta": 266.6}, "triple_over_quadruple_in_%": 0.1}, {"distance_Å": 1.0, "r²SCAN_eV": {"double_zeta": 36.78, "triple_zeta": 36.22, "quadruple_zeta": 36.06}, "triple_over_quadruple_in_%": 0.4}, {"distance_Å": 1.6, "r²SCAN_eV": {"double_zeta": 2.526, "triple_zeta": 2.464, "quadruple_zeta": 2.44}, "triple_over_quadruple_in_%": 1.0}], "against_VASP": {"about": "How close VASP's PAW files can come. These are other runs than those above: r²SCAN without spin and with Fermi smearing of 0.3 eV, for the pair and its atoms, so that both codes treat spin and occupations alike. The values are free energies. VASP had its PBE-made files, a cubic box of 11 Å and the stated cutoff. Its error is against PySCF with all electrons, and includes those of its frozen cores, its overlapping spheres, its cutoff and its box, and that of PySCF's basis. The box's reached 3.5% in tests with Cs, at 3 eV. VASP's error is given as a percentage only where the all-electron repulsion is over 3 eV. A null is a run that didn't converge or finish, as VASP's may not where its spheres overlap far.", "values": [{"distance_Å": 0.7, "all_electrons_eV": 156.2, "VASP_eV": {"Be and W at 400 eV": 66.02, "Be_sv and W_sv at 400 eV": 194.5, "Be_sv_GW and W_sv_GW at 900 eV": 172.9}, "error_in_%": {"Be and W at 400 eV": -57.7, "Be_sv and W_sv at 400 eV": 24.5, "Be_sv_GW and W_sv_GW at 900 eV": 10.7}}, {"distance_Å": 0.8, "all_electrons_eV": 93.61, "VASP_eV": {"Be and W at 400 eV": 44.93, "Be_sv and W_sv at 400 eV": 111.8, "Be_sv_GW and W_sv_GW at 900 eV": 101.3}, "error_in_%": {"Be and W at 400 eV": -52.0, "Be_sv and W_sv at 400 eV": 19.5, "Be_sv_GW and W_sv_GW at 900 eV": 8.2}}, {"distance_Å": 0.9, "all_electrons_eV": 56.28, "VASP_eV": {"Be and W at 400 eV": 30.56, "Be_sv and W_sv at 400 eV": 63.26, "Be_sv_GW and W_sv_GW at 900 eV": 58.9}, "error_in_%": {"Be and W at 400 eV": -45.7, "Be_sv and W_sv at 400 eV": 12.4, "Be_sv_GW and W_sv_GW at 900 eV": 4.6}}, {"distance_Å": 1.0, "all_electrons_eV": 34.01, "VASP_eV": {"Be and W at 400 eV": 20.81, "Be_sv and W_sv at 400 eV": 36.14, "Be_sv_GW and W_sv_GW at 900 eV": 34.65}, "error_in_%": {"Be and W at 400 eV": -38.8, "Be_sv and W_sv at 400 eV": 6.3, "Be_sv_GW and W_sv_GW at 900 eV": 1.9}}, {"distance_Å": 1.1, "all_electrons_eV": 20.8, "VASP_eV": {"Be and W at 400 eV": 14.22, "Be_sv and W_sv at 400 eV": 21.56, "Be_sv_GW and W_sv_GW at 900 eV": 21.05}, "error_in_%": {"Be and W at 400 eV": -31.6, "Be_sv and W_sv at 400 eV": 3.7, "Be_sv_GW and W_sv_GW at 900 eV": 1.2}}, {"distance_Å": 1.2, "all_electrons_eV": 12.89, "VASP_eV": {"Be and W at 400 eV": 9.696, "Be_sv and W_sv at 400 eV": 13.57, "Be_sv_GW and W_sv_GW at 900 eV": 13.18}, "error_in_%": {"Be and W at 400 eV": -24.8, "Be_sv and W_sv at 400 eV": 5.3, "Be_sv_GW and W_sv_GW at 900 eV": 2.2}}, {"distance_Å": 1.3, "all_electrons_eV": 7.897, "VASP_eV": {"Be and W at 400 eV": 6.384, "Be_sv and W_sv at 400 eV": 8.627, "Be_sv_GW and W_sv_GW at 900 eV": 8.147}, "error_in_%": {"Be and W at 400 eV": -19.2, "Be_sv and W_sv at 400 eV": 9.3, "Be_sv_GW and W_sv_GW at 900 eV": 3.2}}, {"distance_Å": 1.4, "all_electrons_eV": 4.496, "VASP_eV": {"Be and W at 400 eV": 3.82, "Be_sv and W_sv at 400 eV": 5.111, "Be_sv_GW and W_sv_GW at 900 eV": 4.652}, "error_in_%": {"Be and W at 400 eV": -15.0, "Be_sv and W_sv at 400 eV": 13.7, "Be_sv_GW and W_sv_GW at 900 eV": 3.5}}, {"distance_Å": 1.5, "all_electrons_eV": 2.13, "VASP_eV": {"Be and W at 400 eV": 1.848, "Be_sv and W_sv at 400 eV": 2.519, "Be_sv_GW and W_sv_GW at 900 eV": 2.214}}, {"distance_Å": 1.6, "all_electrons_eV": 0.516, "VASP_eV": {"Be and W at 400 eV": 0.412, "Be_sv and W_sv at 400 eV": 0.711, "Be_sv_GW and W_sv_GW at 900 eV": 0.562}}, {"distance_Å": 1.8, "all_electrons_eV": -1.22, "VASP_eV": {"Be and W at 400 eV": -1.218, "Be_sv and W_sv at 400 eV": -1.173, "Be_sv_GW and W_sv_GW at 900 eV": -1.195}}]}, "run_times": ["a free atom's levels in PySCF, in r²SCAN and then Hartree–Fock, to choose its frozen core, 2 runs (1 atoms): 2 to 18 s each on 16 vCPUs (AMD EPYC).", "all-electron runs of a free atom in PySCF: a search of its configurations in r²SCAN, and then LDA, PBE0, ωB97M-V, Hartree–Fock, MP2 and CCSD(T), 2 runs (1 atoms): 8 to 309 s each on 16 vCPUs (AMD EPYC).", "all-electron runs of the pair at each distance in PySCF: a search of its configurations in r²SCAN, and then LDA, PBE0, ωB97M-V, Hartree–Fock, MP2 and CCSD(T) (2 atoms): 3,874 s on 32 vCPUs (AMD EPYC).", "a search of the pair's configurations, in all-electron Hartree–Fock in PySCF (2 atoms): 3,601 s on 16 vCPUs (Intel Xeon).", "all-electron runs of a free atom in PySCF, from each high-spin filling of its s and d orbitals: r²SCAN, LDA, PBE0, ωB97M-V, Hartree–Fock, MP2 and CCSD(T) (1 atoms): 292 s on 16 vCPUs (Intel Xeon).", "all-electron r²SCAN single points without spin in PySCF, of the pair and its atoms (2 atoms): 123 s on 16 vCPUs (Intel Xeon)."]}